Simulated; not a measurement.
{"material": "amorphous Ge₂₆Te₅₀Se₂₄", "nominal_atomic_percent": {"Ge": 26.0, "Se": 24.0, "Te": 50.0}, "how_its_cells_were_made": "A learned potential (a NEP) cooled 6 melts of about 100 atoms (starting temperature 1200 K) at 0.7 K/ps, under 0.3 GPa, and another, PET-MAD, annealed them. VASP, in r²SCAN+rVV10 without spin, then relaxed each glass's atoms and volume at 0 K. The melts were cooled under a load, which was chosen to bring six trial glasses near their measured densities. So fast a quench leaves more disorder than a real glass has, and the composition may really crystallise or unmix.", "cells": 6, "density": {"method": "The volume that VASP's r²SCAN+rVV10 gave after the learned potential's quench.", "known_error": "It was about 4% under the measured density in 32 chalcogenide glasses and films.", "g_per_cm3": 5.0}, "thermal_conductivity": {"method": "Calculated by the harmonic theory of Allen and Feldman, in r²SCAN+rVV10 without spin, by our plane-wave PAW DFT code. That relaxed each cell's atoms again at its volume, to 0.003 eV/Å, and found its force constants by perturbation theory, at 300 eV and Γ. They were interpolated to 4×4×4 wavevectors, with the long-ranged forces of the Born charges. A mode's diffusivity sums its couplings to the others by the heat flux, and we gave that sum's delta function a Gaussian's standard deviation of 0.31 meV, which is four spacings of the lower half of the modes. The modes have Bose–Einstein statistics, and the structure is frozen at every temperature. Anharmonicity, the long free paths of sound waves, any electrons' heat and a film's interfaces are left out.", "known_error": "It usually reads low, and it failed its check on changes. For about 35 chalcogenide glasses and films at room temperature, it gave a median of about 0.75 of the measured value, and 0.6 to 1.15 for eight in ten. Most bulk selenides read about 0.7, as did Ge₂Sb₂Te₅, the best-measured film, while one laboratory's films and two Te-rich glasses mostly read high. It followed the changes among bulk Ge–Ga–Se glasses, but among like tellurides it did worse than assuming none. Other temperatures are unchecked, and many such glasses soften or crystallise below 600 K.", "numerical_tests": "In tests on about ten chalcogenide cells, another k-point moved the value at 300 K by up to 4%, and the recommended 500 eV by about 1% at most. Leaving out the Born charges' forces lowered it by 2 to 6%. VASP's force constants, with our own sum, gave 7% more in one cell. Twice the atoms moved GeSe₂'s by −1 ± 3%.", "at_300_k_w_per_m_k": 0.125, "its_standard_error_over_the_cells": 0.003, "by_cell_at_300_k_w_per_m_k": {"1": 0.113, "2": 0.127, "3": 0.133, "4": 0.132, "5": 0.115, "6": 0.13}, "thermal_diffusivity_at_300_k_mm2_per_s": 0.106, "by_temperature_w_per_m_k": {"100 K": 0.117, "150 K": 0.122, "200 K": 0.124, "250 K": 0.125, "300 K": 0.125, "400 K": 0.126, "500 K": 0.126, "600 K": 0.126}}, "minimum_thermal_conductivity": {"method": "Cahill and Pohl's formula, for comparison, with the speeds of sound from Voigt's averages of VASP's r²SCAN+rVV10 elastic constants. For those a learned potential proposed how the ions follow a strain.", "known_error": "It reads high. For about 35 chalcogenides, the value at 300 K was a median 1.3 times the measured one, and 1.1 to 2.1 for eight in ten. Such cells' Young's moduli average about 14% under the measured ones, so the speeds are probably a little low.", "longitudinal_and_transverse_speeds_km_per_s": [2.16, 1.17], "at_300_k_w_per_m_k": 0.24, "at_high_temperature_w_per_m_k": 0.24}, "thermodynamics": {"method": "Our harmonic sums over the same r²SCAN+rVV10 modes of our DFT code, at constant volume.", "known_error": "They weren't checked against measurements. They leave out anharmonicity, expansion, the glass transition and the configurational entropy.", "heat_capacity_j_per_g_k": {"100 K": 0.185, "150 K": 0.213, "200 K": 0.225, "250 K": 0.232, "300 K": 0.236, "400 K": 0.24, "500 K": 0.242, "600 K": 0.243}, "vibrational_entropy_at_300_k_j_per_k_and_mole_of_atoms": 45.3, "zero_point_energy_mev_per_atom": 22.6}, "vibrations": {"method": "Our sums over the same harmonic r²SCAN+rVV10 modes and Allen–Feldman diffusivities of our DFT code, with the cells pooled. A participation ratio is 1 where all atoms share a mode's energy equally.", "known_error": "They weren't checked against measurements. In four cells of various glasses, VASP's wavenumbers agreed within about 5 cm⁻¹ (root mean square). So small a cell describes the lowest band poorly, and overstates a localised mode's participation ratio.", "columns": ["per cent of the modes", "their mean diffusivity in mm²/s", "per cent of the conductivity at 300 K", "their mean participation ratio at Γ", "per cent of the infrared intensity at Γ, by the Born charges of every cell"], "by_wavenumber_per_cm": {"0 to 20": [3.3, 0.433, 14.1, 0.36, 0.6], "20 to 40": [10.9, 0.259, 27.7, 0.42, 2.2], "40 to 60": [13.5, 0.185, 24.4, 0.43, 4.3], "60 to 80": [13.8, 0.128, 17.2, 0.44, 6.3], "80 to 100": [11.1, 0.082, 8.8, 0.36, 7.4], "100 to 120": [5.8, 0.041, 2.3, 0.22, 6.0], "120 to 140": [4.2, 0.022, 0.9, 0.13, 6.0], "140 to 160": [5.9, 0.02, 1.1, 0.13, 6.6], "160 to 180": [5.9, 0.014, 0.8, 0.1, 5.1], "180 to 200": [3.7, 0.009, 0.3, 0.07, 5.8], "200 to 220": [4.7, 0.014, 0.6, 0.07, 9.2], "220 to 240": [5.4, 0.015, 0.7, 0.08, 11.3], "240 to 260": [4.6, 0.017, 0.7, 0.09, 13.8], "260 to 280": [3.5, 0.011, 0.3, 0.08, 9.0], "280 to 300": [3.0, 0.008, 0.2, 0.07, 5.5], "300 to 320": [0.6, 0.002, 0.0, 0.05, 1.0]}}, "dielectric_response": {"method": "Perturbation theory in r²SCAN+rVV10 by our DFT code, on one shifted k-point, with the ions' part from the harmonic modes at Γ. One soft mode can dominate that part in a cell, so these are medians over every cell.", "known_error": "These weren't checked against measurements, and defect levels in a quenched cell's gap can inflate them. In 99 chalcogenide cells the electronic constant was a median 6% above that of a method in VASP, and the static one 9%. In every cell, the program warned that the k-points may be too few for this response.", "electronic_dielectric_constant": 12.0, "static_dielectric_constant": 20.7, "mean_born_charges_e": {"Ge": 2.24, "Se": -1.61, "Te": -0.4}}, "run_times": ["r²SCAN+rVV10 relaxation, perturbation theory with a field and Allen–Feldman sums in our DFT code, 6 runs (100 atoms): 2,731 to 3,344 s each on 16 vCPUs (AMD EPYC)."]}